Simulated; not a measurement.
{"series": "Reductive elimination of H–H from MH2, in the gas", "what_changes": "the central atom, M", "about": "These values are gathered from the members' own records, and the series may have further members that aren't given here. A pair of members is compared in the methods that have both. The methods disagree on it if two put it in opposite orders, each by more than any stated margin, and it's otherwise too close to tell if one is within that margin. Signs are counted likewise. A percentage is null where the mean size is within the margin. Agreement between methods doesn't show that they're right.", "quantities": [{"quantity": "the reaction's enthalpy at 298 K, in kJ/mol", "methods_and_checks": ["Single points, in Gaussian bases, on PBE0-D3(BJ) structures, with shared vibrational and spin–orbit terms. CCSD(T) is in a triple-zeta basis, with MP2's correction to quadruple zeta. A member may never have been made. The check that follows covers only the members that are marked as within it. On 16 measured enthalpies of reductive elimination (of H2, CH4, SiH4 or a halogen, mostly from groups 13 and 14), ωB97M-V is off by a mean of 11 kJ/mol (3.7%), and passes the marks that were set beforehand."], "members": [{"member": "ZnH2", "note": "In ωB97M-V, the saddle is a mixture of spins (⟨S²⟩ is 1.00, against 0.00 for a pure singlet), and its energy isn't corrected for that. Its own record has more doubts.", "ωB97M-V": -6.3, "PBE0-D3(BJ)": -6.5, "r²SCAN-D4": 5.0, "ωB97M(2)": -7.1, "CCSD(T)": -8.4}, {"member": "CdH2", "note": "ωB97M-V's reaction energy is 26 kJ/mol above CCSD(T)'s -68 (both electronic), so the main value is unsure. Its own record has more doubts.", "ωB97M-V": -38.6, "PBE0-D3(BJ)": -46.7, "r²SCAN-D4": -41.4, "ωB97M(2)": -53.6, "CCSD(T)": -64.8}, {"member": "GeH2", "ωB97M-V": 125.0, "PBE0-D3(BJ)": 126.4, "r²SCAN-D4": 124.2, "ωB97M(2)": 125.8, "CCSD(T)": 121.1}, {"member": "SnH2", "note": "Sn has a degenerate ground state, whose spin–orbit lowering (about 31 kJ/mol to first order) is treated only roughly, and may be missed in part or wholly. Every method shares that error. Its own record has more doubts.", "ωB97M-V": 60.1, "PBE0-D3(BJ)": 60.4, "r²SCAN-D4": 56.4, "ωB97M(2)": 57.4, "CCSD(T)": 53.5}, {"member": "PbH2", "note": "Pb has a degenerate ground state, whose spin–orbit lowering (about 110 kJ/mol to first order) is treated only roughly, and may be missed in part or wholly. Every method shares that error.", "ωB97M-V": -40.9, "PBE0-D3(BJ)": -38.5, "r²SCAN-D4": -44.3, "ωB97M(2)": -46.4, "CCSD(T)": -46.4}, {"member": "SH2", "ωB97M-V": 308.5, "PBE0-D3(BJ)": 307.2, "r²SCAN-D4": 303.3, "ωB97M(2)": 301.0, "CCSD(T)": 291.2}, {"member": "SeH2", "ωB97M-V": 203.0, "PBE0-D3(BJ)": 215.5, "r²SCAN-D4": 213.1, "ωB97M(2)": 210.3, "CCSD(T)": 203.8}], "agreement": {"margin": 4.0, "all methods": {"on_each_member's_sign": {"agree": 6, "disagree": 1}, "on_each_pair's_order": {"agree": 20, "disagree": 0, "too_close_to_tell": 1}}, "PBE0-D3(BJ) against ωB97M-V": {"on_each_member's_sign": {"agree": 7, "disagree": 0}, "on_each_pair's_order": {"agree": 20, "disagree": 0, "too_close_to_tell": 1}, "mean_difference": 1.0, "mean_absolute_difference_as_percent_of_the_mean_size": 3.3, "mean_absolute_difference_in_changes_between_members_as_percent_of_their_mean_size": 4.3}, "r²SCAN-D4 against ωB97M-V": {"on_each_member's_sign": {"agree": 6, "disagree": 1}, "on_each_pair's_order": {"agree": 20, "disagree": 0, "too_close_to_tell": 1}, "mean_difference": 0.786, "mean_absolute_difference_as_percent_of_the_mean_size": 4.8, "mean_absolute_difference_in_changes_between_members_as_percent_of_their_mean_size": 4.8}, "ωB97M(2) against ωB97M-V": {"on_each_member's_sign": {"agree": 7, "disagree": 0}, "on_each_pair's_order": {"agree": 20, "disagree": 0, "too_close_to_tell": 1}, "mean_difference": -3.34, "mean_absolute_difference_as_percent_of_the_mean_size": 5.1, "mean_absolute_difference_in_changes_between_members_as_percent_of_their_mean_size": 5.3}, "CCSD(T) against ωB97M-V": {"on_each_member's_sign": {"agree": 7, "disagree": 0}, "on_each_pair's_order": {"agree": 20, "disagree": 0, "too_close_to_tell": 1}, "mean_difference": -8.69, "mean_absolute_difference_as_percent_of_the_mean_size": 8.0, "mean_absolute_difference_in_changes_between_members_as_percent_of_their_mean_size": 6.9}}}, {"quantity": "the saddle point's enthalpy over the separate reactants at 298 K, in kJ/mol", "methods_and_checks": ["Single points, in Gaussian bases, on PBE0-D3(BJ) structures, with shared vibrational and spin–orbit terms. CCSD(T) is in a triple-zeta basis, with MP2's correction to quadruple zeta. A member may never have been made. The check that follows covers only the members that are marked as within it. A check on 9 measured activation energies (of β-hydride elimination from alkyls of B, Al and Ga, and of the decay of SiH4, Si2H6 and GeH4) missed its marks, as only 5 gave a saddle in PBE0. With ωB97M-V added for such saddles, 9 of the same cases give one, and ωB97M-V is off by a mean of 10 kJ/mol (6.3%), and most on Si2H6, whose saddle lies under its products. Its changes between like molecules are 83% off, and too few are clear for a verdict."], "members": [{"member": "ZnH2", "note": "In ωB97M-V, the saddle is a mixture of spins (⟨S²⟩ is 1.00, against 0.00 for a pure singlet), and its energy isn't corrected for that. Its own record has more doubts.", "ωB97M-V": 335.6, "PBE0-D3(BJ)": 312.2, "r²SCAN-D4": 303.7, "ωB97M(2)": 338.8}, {"member": "CdH2", "note": "PBE0-D3(BJ) gave no saddle here that could be followed down to both sides, so for this barrier the structures and vibrations of the saddle and the reactants are ωB97M-V's. ωB97M-V's reaction energy is 26 kJ/mol above CCSD(T)'s -68 (both electronic), so the main value is unsure. In ωB97M-V, the saddle is a mixture of spins (⟨S²⟩ is 1.00, against 0.00 for a pure singlet), and its energy isn't corrected for that. Its own record has more doubts.", "ωB97M-V": 312.7, "PBE0-D3(BJ)": 290.9, "r²SCAN-D4": 279.8, "ωB97M(2)": 311.3}, {"member": "SnH2", "note": "PBE0-D3(BJ) gave no saddle here that could be followed down to both sides, so for this barrier the structures and vibrations of the saddle and the reactants are ωB97M-V's. The saddle is a singlet, and leads to products of that spin or to their complex. Reaching the triplet product needs a change of spin, and a saddle in that spin may lie lower. Sn has a degenerate ground state, whose spin–orbit lowering (about 31 kJ/mol to first order) is treated only roughly, and may be missed in part or wholly. Every method shares that error. In ωB97M-V, the saddle is a mixture of spins (⟨S²⟩ is 0.25, against 0.00 for a pure singlet), and its energy isn't corrected for that.", "ωB97M-V": 131.5, "PBE0-D3(BJ)": 120.4, "r²SCAN-D4": 110.0, "ωB97M(2)": 133.6, "CCSD(T)": 128.3}, {"member": "PbH2", "note": "The saddle is a singlet, and leads to products of that spin or to their complex. Reaching the triplet product needs a change of spin, and a saddle in that spin may lie lower. Pb has a degenerate ground state, whose spin–orbit lowering (about 110 kJ/mol to first order) is treated only roughly, and may be missed in part or wholly. Every method shares that error.", "ωB97M-V": 93.4, "PBE0-D3(BJ)": 86.4, "r²SCAN-D4": 79.2, "ωB97M(2)": 92.8, "CCSD(T)": 88.8}], "agreement": {"margin": 4.0, "all methods": {"on_each_member's_sign": {"agree": 4, "disagree": 0}, "on_each_pair's_order": {"agree": 6, "disagree": 0}}, "PBE0-D3(BJ) against ωB97M-V": {"on_each_member's_sign": {"agree": 4, "disagree": 0}, "on_each_pair's_order": {"agree": 6, "disagree": 0}, "mean_difference": -15.8, "mean_absolute_difference_as_percent_of_the_mean_size": 7.2, "mean_absolute_difference_in_changes_between_members_as_percent_of_their_mean_size": 6.6}, "r²SCAN-D4 against ωB97M-V": {"on_each_member's_sign": {"agree": 4, "disagree": 0}, "on_each_pair's_order": {"agree": 6, "disagree": 0}, "mean_difference": -25.1, "mean_absolute_difference_as_percent_of_the_mean_size": 11.5, "mean_absolute_difference_in_changes_between_members_as_percent_of_their_mean_size": 7.3}, "ωB97M(2) against ωB97M-V": {"on_each_member's_sign": {"agree": 4, "disagree": 0}, "on_each_pair's_order": {"agree": 6, "disagree": 0}, "mean_difference": 0.825, "mean_absolute_difference_as_percent_of_the_mean_size": 0.8, "mean_absolute_difference_in_changes_between_members_as_percent_of_their_mean_size": 1.8}, "CCSD(T) against ωB97M-V": {"on_each_member's_sign": {"agree": 2, "disagree": 0}, "on_each_pair's_order": {"agree": 1, "disagree": 0}, "mean_difference": -3.9, "mean_absolute_difference_as_percent_of_the_mean_size": 3.5, "mean_absolute_difference_in_changes_between_members_as_percent_of_their_mean_size": 3.7}}}]}